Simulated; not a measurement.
{"formula": "Hf4InGaP2", "space_group": "P-6m2", "property": "Bader charges", "method": {"name": "r²SCAN, with Bader's analysis of the density", "program": "our DFT code", "known_error": "In our tests on over 100 crystals, our DFT code's and VASP's mean charges of an element differed by 0.01 e in the median, and by about 0.3 e at most, in perchlorates, where our DFT code's match a calculation with all the electrons."}, "notes": ["Sites are numbered by element in the order of the structure's list, and are given only where an element's atoms differ by 0.05 e or more.", "A Bader charge is not an oxidation state: in a salt it's usually smaller, and in an alloy it also counts how the atoms share the space.", "Our own script averages the atoms' charges, and gives any maximum of the density on a bond between two like atoms of a non-metal or metalloid to those atoms.", "Electrons between the atoms, as in an electride, count as an atom's unless the density has a maximum there.", "The values leave out spin–orbit coupling."], "structure": {"cell": {"a": 3.549, "c": 14.499}, "sites": [["Hf", "2g", 0, 0, 0.3626], ["Hf", "2h", "1/3", "2/3", 0.1589], ["In", "1a", 0, 0, 0], ["Ga", "1d", "1/3", "2/3", 0.5], ["P", "2i", "2/3", "1/3", 0.2602]], "relaxed_in": "r²SCAN", "starting_structure": "a calculated one from the Open Quantum Materials Database"}, "values": {"mean_charges_e": {"Hf": 1.49, "In": -0.94, "Ga": -1.14, "P": -1.94}, "charges_of_unlike_sites_e": {"Hf1": 1.53, "Hf2": 1.45}, "mean_basin_volumes_Å3": {"Hf": 15.4, "In": 29.0, "Ga": 24.4, "P": 21.6}}, "ground_state": {"method": "r²SCAN", "program": "our DFT code", "energy_above_hull_meV_per_atom": 70, "magnetic_order": "none"}, "run_times": {"this_property": ["Our DFT code, r²SCAN single point with Bader charges (8 atoms, 784 k-points): 33 s on 4 vCPUs (AMD EPYC)."]}}